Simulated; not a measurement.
{"formula": "YZrAs", "space_group": "P4/nmm", "property": "orbital make-up of the electronic states", "method": {"name": "r²SCAN, with Löwdin's projections of the states", "program": "our DFT code", "known_error": "In our tests on 61 crystals, our DFT code and VASP agreed within 0.05 eV on a centre and 1 point on a share nine times in ten, but another choice of orbitals often changes a share by 10 to 60% of itself, and typically moves a centre by 0.1 eV, or by 0.3 for an early metal's d and 0.7 for a metal's p."}, "notes": ["Our DFT code projects the states on free atoms' orbitals, made orthogonal by Löwdin's method, and our own script averages over energy, so counts and shares are approximate.", "A shell's centre is the mean energy of the middle 80% of its filled states, over all its element's atoms, and its marks are the means around their 10% and 90% points. Its count includes its share of the bonds, so a formally empty shell has one too.", "Energies are from the Fermi level, and states are counted down to −17 eV. A shell may have gaps between its marks, so its centre is a mean and needn't be a level. Weight in a distant band can pull a mark far out, and the centre too.", "Densities of states are of both spins, and are converged to about 5%, except beside narrow peaks and in dips. Those at the Fermi level are averaged over about 0.1 eV, so beside a steep edge they take in its tail.", "The rest of the states lies in shells that aren't named, such as most elements' outer s, or in no orbital, as between the atoms. Most metals' empty p shells aren't projected on, so their neighbours' counts and shares take in part of that weight.", "The d shell of Y is wide enough to take in part of the neighbours' states, so its weight in the filled states and at the Fermi level can be too high.", "The remaining notes are on the crystal's structure and ground state.", "r²SCAN can give a metal moments that are too large, or that the real one lacks, and can choose the wrong order."], "values": {"filled_shells": {"Y 4d": {"electrons_per_atom": 2.1, "centre_eV": -2.23, "lower_mark_eV": null, "upper_mark_eV": -0.4}, "Zr 4d": {"electrons_per_atom": 3.2, "centre_eV": -1.75, "lower_mark_eV": -4.9, "upper_mark_eV": -0.4}, "As 4s": {"electrons_per_atom": 1.5, "centre_eV": -11.59, "lower_mark_eV": -11.9, "upper_mark_eV": -10.9}, "As 4p": {"electrons_per_atom": 3.8, "centre_eV": -3.72, "lower_mark_eV": -4.9, "upper_mark_eV": -2.4}}, "states_at_the_fermi_level_per_eV_per_atom": 0.53, "mean_states_per_eV_per_atom_in_ranges_from_the_fermi_level": {"−1.5 to 0 eV": 0.81, "−0.3 to 0 eV": 0.48, "0 to 0.3 eV": 0.73, "0 to 1.5 eV": 0.61}, "shares_at_the_fermi_level_percent": {"Y 4d": 48, "Zr 4d": 42, "As 4p": 2, "the rest": 7}, "states_at_the_fermi_level_per_eV_per_atom_of_its_element": {"Y 4d": 0.77, "Zr 4d": 0.67, "As 4s": 0.006, "As 4p": 0.038}}, "structure": {"origin_choice": 2, "cell": {"a": 4.112, "c": 7.961}, "sites": [["Y", "2c", 0.25, 0.25, 0.3586], ["Zr", "2a", 0.75, 0.25, 0], ["As", "2c", 0.25, 0.25, 0.7431]], "relaxed_in": "r²SCAN", "starting_structure": "a calculated one from the Alexandria database"}, "ground_state": {"method": "r²SCAN", "program": "our DFT code", "energy_above_hull_meV_per_atom": 73, "magnetic_order": "ferromagnetic"}, "notes_on_the_results": {"notes": ["Part of Y 4d lies far down, among the s bands, which pull its lower mark down to −7.2 eV, so that isn't given as a value.", "Within 1.5 eV of the Fermi level the density of states, per eV and atom and averaged over about 0.1 eV, is highest (1.52) at −1.20 eV. It stays above half of that from −1.38 to −0.93 eV. Within 1.5 eV of the Fermi level it is lowest (0.46) at the lower end of that range."]}, "run_times": {"this_property": ["Our DFT code, r²SCAN single point with density of states (6 atoms, 405 k-points, 2,304-point k-mesh for the density of states, spin-polarised): 15 s on 16 vCPUs (AMD EPYC)."]}}